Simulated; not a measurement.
{"formula": "La5AuGe2", "space_group": "I4/mcm", "property": "relaxed structure and formation energy", "method": {"name": "r²SCAN", "program": "our DFT code", "known_error": "On alloys and other crystals with few anions or none in our tests, it missed measured formation enthalpies by 0.05 eV per atom and volumes by 1.5% on average. Its competing phases and elements may have used any of our builds. Put on one zero, their energies agreed within 0.13 meV per atom in nine of ten, but about one magnetic run in fifty ended in another state."}, "notes": ["A learned potential took the relaxation's first steps, and DFT finished it. No distortion of lower symmetry was looked for, except any that an order of spins or orbitals brings, so the crystal may be unstable against one.", "The values with spin–orbit coupling rest on a further run, with no atom moved and the spins started along c. All the others leave it out. In our tests on six compounds, our DFT code and VASP differed by 0.01 eV per atom on average in the coupling's effect on the formation energy.", "The hull is built from a list of measured and predicted phases of these elements, in the same method. Most of those were relaxed by a learned potential and then loosely by DFT, which in a few left the potential's cell as it was.", "In our tests the cohesive energies of 22 transition metals missed by 0.4 eV per atom on average, and a compound carries its elements' errors in proportion.", "The states at the Fermi level are averaged over about 0.1 eV.", "A label such as La1 counts that element's sites, in the structure's order.", "The formation energy is relative to double hcp La, fcc Au and diamond Ge.", "Our list of phases has no other structure of this formula, so none was compared."], "caution": "Some of these results are doubtful; see the notes after them.", "values": {"formation_energy_eV_per_atom": -0.744, "energy_above_hull_meV_per_atom": 63, "cohesive_energy_eV_per_atom": 4.6, "band_gap_eV": 0.0, "states_at_fermi_level_per_eV_per_atom": 0.64, "unenhanced_sommerfeld_coefficient_mJ_per_K2_per_mol_of_atoms": 1.51, "density_g_per_cm3": 7.53, "volume_Å3_per_atom": 28.58, "magnetic_order": "ferromagnetic", "kind_of_order_is_decided_in_this_method": false, "net_moment_μB_per_formula_unit": 0.67, "formation_energy_with_spin_orbit_eV_per_atom": -0.754, "band_gap_with_spin_orbit_eV": 0.0, "states_at_fermi_level_with_spin_orbit_per_eV_per_atom": 0.62, "dimensions_of_bonding": 3, "is_polar": false, "nearest_neighbours_Å": {"La–Ge": 3.03, "La–Au": 3.11}, "neighbours": {"La1": "2 Au at 3.11 Å, 4 Ge at 3.30 Å and 8 La at 3.73 Å", "La2": "3 Ge (1 at 3.03 and 2 at 3.23 Å), 7 La (1 at 3.24 and 6 at 3.69 to 3.93 Å) and 2 Au at 3.44 Å", "Au": "10 La (2 at 3.11 and 8 at 3.44 Å)", "Ge": "8 La (2 at 3.03, 4 at 3.23 and 2 at 3.30 Å)"}, "shortest_distances_of_other_pairs_Å": {"Ge–Ge": 3.46}, "lowest_mixture_of_other_formulas": [{"formula": "La4Ge3", "space_group": "I-43d", "share_of_atoms": 0.486, "formation_energy_eV_per_atom": -0.974, "structure_is_by_analogy": true}, {"formula": "La2Au", "space_group": "Pnma", "share_of_atoms": 0.375, "formation_energy_eV_per_atom": -0.632, "structure_is_from": "the Materials Project"}, {"formula": "La7Ge3", "space_group": "P6_3mc", "share_of_atoms": 0.139, "formation_energy_eV_per_atom": -0.696, "structure_is_from": "Alexandria"}], "energy_above_that_mixture_meV_per_atom": 63}, "structure": {"cell": {"a": 8.581, "c": 12.42}, "sites": [["La", "4c", 0, 0, 0], ["La", "16l", 0.1618, 0.6618, 0.1519], ["Au", "4a", 0, 0, 0.25], ["Ge", "8h", 0.3574, 0.8574, 0]], "relaxed_in": "r²SCAN", "before_relaxation": {"source": "a calculated one from the Alexandria database", "space_group": "I4/mcm", "cell": {"a": 7.965, "c": 14.898}, "sites": [["La", "4c", 0, 0, 0], ["La", "16l", 0.1739, 0.6739, 0.1442], ["Au", "4a", 0, 0, 0.25], ["Ge", "8h", 0.378, 0.878, 0]]}}, "notes_on_the_results": {"notes": ["A rougher run with slight opposed spins ended close enough in energy to parallel spins that those may not be the lowest, so the kind of order isn't decided.", "The crystal's relaxation moved far from the starting structure.", "DFT often gives a metal weak moments that the real one lacks, so this one's may not be real."]}, "run_times": {"relaxation_and_ground_state": ["The learned potential PET-MAD, first guess at the structure, which DFT may not use (16 atoms): 19 s on 4 vCPUs (AMD EPYC).", "Our DFT code, r²SCAN single point, 7 runs (16 atoms): from 19 s (75 k-points, light settings) to 2.3 min (75 k-points, spin-polarised, light settings) on 4 vCPUs (Intel Xeon), summing to 6.9 min.", "Our DFT code, r²SCAN single point, 4 runs (16 atoms, spin-polarised): from 40 s to 58 s (both of those: 75 k-points, light settings) on 16 vCPUs (Intel Xeon), summing to 3.4 min.", "Our DFT code, r²SCAN relaxation, 3 runs (16 atoms, 5×5×5 k-mesh): from 19 s (6 steps) to 2.0 min (spin-polarised, 10 steps) on 16 vCPUs (Intel Xeon), summing to 2.9 min.", "Our DFT code, r²SCAN single point with band energies (16 atoms, 200 k-points, bands at 59 k-points, spin-polarised): 95 s on 16 vCPUs (Intel Xeon).", "Our DFT code, r²SCAN single point with density of states (16 atoms, 75 k-points, 600-point k-mesh for the density of states, spin-polarised): 75 s on 16 vCPUs (Intel Xeon).", "Our DFT code, r²SCAN+SOC single point with density of states (16 atoms, 75 k-points, 600-point k-mesh for the density of states): 6.8 min on 16 vCPUs (Intel Xeon).", "Together these used 4.7 vCPU-hours."]}}